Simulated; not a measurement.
{"formula": "Nd3CoGaS7", "space_group": "P6_3", "property": "Bader charges", "method": {"name": "r²SCAN, with Bader's analysis of the density", "program": "our DFT code", "known_error": "In our tests on ten compounds of lanthanides with 4f in the core, our DFT code's charge on the lanthanide was 0.03 to 0.08 e higher than VASP's, and no other element's differed by more."}, "notes": ["Sites are numbered by element in the order of the structure's list, and are given only where an element's atoms differ by 0.05 e or more.", "A Bader charge is not an oxidation state: in a salt it's usually smaller, and in an alloy it also counts how the atoms share the space.", "Our own script averages the atoms' charges, and gives any maximum of the density on a bond between two like atoms of a non-metal or metalloid to those atoms.", "The remaining notes are on the crystal's structure and ground state.", "Nd is calculated as trivalent, with its 4f electrons held in the core, so their moment and levels are left out. Its PAW file is pslibrary's, regenerated with an added f projector that was set by agreement with VASP.", "r²SCAN can choose the wrong magnetic order, or give one to a crystal that really has none."], "caution": "The crystal's structure or ground state is in some doubt; see the notes after the results.", "values": {"mean_charges_e": {"Nd": 1.99, "Co": 0.95, "Ga": 1.32, "S": -1.18}, "charges_of_unlike_sites_e": {"S1": -1.17, "S2": -1.21, "S3": -1.15}, "mean_basin_volumes_Å3": {"Nd": 18.7, "Co": 10.8, "Ga": 11.7, "S": 26.4}}, "structure": {"cell": {"a": 9.908, "c": 6.2}, "sites": [["Nd", "6c", 0.1545, 0.3762, 0], ["Co", "2a", 0, 0, 0.1854], ["Ga", "2b", "1/3", "2/3", 0.5765], ["S", "2b", "1/3", "2/3", 0.2148], ["S", "6c", 0.0972, 0.2301, 0.4192], ["S", "6c", 0.0922, 0.5697, 0.7244]], "relaxed_in": "r²SCAN", "starting_structure": "a calculated one from the Materials Project"}, "ground_state": {"method": "r²SCAN", "program": "our DFT code", "energy_above_hull_meV_per_atom": 11, "magnetic_order_without_4f_moments": "antiferromagnetic", "kind_of_order_is_decided_in_this_method": false}, "notes_on_the_results": {"notes": ["The remaining notes are on the crystal's structure and ground state.", "In its magnetic order, a distortion shifts atoms by up to 0.02 Å, which is averaged out in the structure that is given.", "Without a U, the gap in r²SCAN of a compound with moments on an open d shell can be several times too narrow."]}, "run_times": {"this_property": ["Our DFT code, r²SCAN single point with Bader charges, with its SCF unconverged (48 atoms, 48 k-points, spin-polarised): 29 min on 16 vCPUs (AMD EPYC).", "Our DFT code, r²SCAN single point with Bader charges (48 atoms, 48 k-points, spin-polarised): 14 min on 32 vCPUs (AMD EPYC).", "Together these used 15 vCPU-hours."]}}